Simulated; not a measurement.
{"formula": "MnPd5In2", "space_group": "Fmmm", "property": "magnetic moments under pressure", "method": {"name": "r²SCAN, from cells of slightly less and more volume with the shape and atoms relaxed, at 0 K", "program": "dft", "known_error": "In our tests of r²SCAN on three strongly magnetic metals, the net moment's fall with pressure was within 12% of the measured one in two of them, but three times too small in YFe₂, and in 29 crystals whose d ln m/d ln V was 1 or more, another meta-GGA found no magnetic order in half, and typically differed by a factor of two in the rest."}, "notes": ["The remaining notes are on the crystal's structure and ground state.", "r²SCAN can give a metal moments that are too large, or that the real one lacks, and can choose the wrong order."], "values": {"log_moment_slope_with_log_volume": 0.22, "hydrostatic_bulk_modulus_GPa": 144}, "structure": {"cell": {"a": 5.99, "b": 7.365, "c": 11.712}, "sites": [["Mn", "4a", 0, 0, 0], ["Pd", "4b", 0, 0, 0.5], ["Pd", "16j", 0.25, 0.25, 0.1228], ["In", "8i", 0, 0, 0.2567]], "relaxed_in": "r²SCAN", "starting_structure": "a calculated one from the Alexandria database"}, "ground_state": {"method": "r²SCAN", "program": "dft", "energy_above_hull_meV_per_atom": 74, "magnetic_order": "antiferromagnetic"}, "notes_on_the_results": {"notes": ["With 2% less and more volume (steps of 0.02 in ln V), and the shape and atoms relaxed, in the same magnetic order, the pressure changes by +3.04 and −2.73 GPa, which is a bulk modulus of 144 GPa. Each 1% of volume changes a by 0.43%, b by 0.24% and c by 0.33%.", "The integral of the spin density's size, which is 0.62 μB per atom, changes by −0.45% when squeezed and by +0.43% when stretched, so d ln m/d ln V is 0.22.", "The remaining notes are on the crystal's structure and ground state.", "The crystal's relaxation began in space group I4/mmm with 8 atoms in the primitive cell, and didn't keep that symmetry."]}, "run_times": {"this_property": ["r²SCAN relaxation in a fixed cell, 8 runs (16 atoms, 360 k-points, spin-polarised): from 38 s (1 step) to 77 s (3 steps) on 16 vCPUs (Intel Xeon), summing to 7.5 min."]}}